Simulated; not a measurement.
{"formula": "Sc4Ir3Ga", "space_group": "P4/mmm", "property": "relaxed structure and formation energy", "method": {"name": "r²SCAN", "program": "our DFT code", "known_error": "On alloys and other crystals with few anions or none in our tests, it missed measured formation enthalpies by 0.05 eV per atom and volumes by 1.5% on average. Its competing phases and elements may have used any of our builds. Put on one zero, their energies agreed within 0.13 meV per atom in nine of ten, but about one magnetic run in fifty ended in another state."}, "notes": ["A learned potential took the relaxation's first steps, and DFT finished it. No distortion of lower symmetry was looked for, except any that an order of spins or orbitals brings, so the crystal may be unstable against one.", "The values with spin–orbit coupling rest on a further run, with no atom moved and the spins started along c. All the others leave it out. In our tests on six compounds, our DFT code and VASP differed by 0.01 eV per atom on average in the coupling's effect on the formation energy.", "The hull is built from a list of measured and predicted phases of these elements, in the same method. Most of those were relaxed by a learned potential and then loosely by DFT, which in a few left the potential's cell as it was.", "In our tests the cohesive energies of 22 transition metals missed by 0.4 eV per atom on average, and a compound carries its elements' errors in proportion.", "The states at the Fermi level are averaged over about 0.1 eV.", "A label such as Ir1 counts that element's sites, in the structure's order.", "The formation energy is relative to hcp Sc (ferromagnetic in r²SCAN, unlike the real metal; the moments lower that metal by about 40 meV per Sc atom), fcc Ir and α-Ga.", "Our list of phases has no other structure of this formula, so none was compared."], "caution": "Some of these results are doubtful; see the notes after them.", "structure": {"cell": {"a": 4.602, "c": 6.436}, "sites": [["Sc", "4i", 0, 0.5, 0.2455], ["Ir", "1a", 0, 0, 0], ["Ir", "1b", 0, 0, 0.5], ["Ir", "1c", 0.5, 0.5, 0], ["Ga", "1d", 0.5, 0.5, 0.5]], "relaxed_in": "r²SCAN", "before_relaxation": {"source": "a calculated one from the Alexandria database", "space_group": "P4/mmm", "cell": {"a": 4.648, "c": 6.418}, "sites": [["Sc", "4i", 0, 0.5, 0.2448], ["Ir", "1a", 0, 0, 0], ["Ir", "1b", 0, 0, 0.5], ["Ir", "1c", 0.5, 0.5, 0], ["Ga", "1d", 0.5, 0.5, 0.5]]}}, "values": {"formation_energy_eV_per_atom": -0.985, "energy_above_hull_meV_per_atom": 27, "cohesive_energy_eV_per_atom": 6.03, "band_gap_eV": 0.0, "states_at_fermi_level_per_eV_per_atom": 0.38, "unenhanced_sommerfeld_coefficient_mJ_per_K2_per_mol_of_atoms": 0.91, "density_g_per_cm3": 10.06, "volume_Å3_per_atom": 17.04, "magnetic_order": "ferromagnetic", "kind_of_order_is_decided_in_this_method": false, "net_moment_μB_per_formula_unit": 0.18, "formation_energy_with_spin_orbit_eV_per_atom": -0.973, "band_gap_with_spin_orbit_eV": 0.0, "dimensions_of_bonding": 3, "is_polar": false, "nearest_neighbours_Å": {"Sc–Ir": 2.79, "Sc–Ga": 2.82}, "neighbours": {"Sc": "6 Ir (4 at 2.79 and 2 at 2.82 Å), 2 Ga at 2.82 Å and 6 Sc (1 at 3.16, 4 at 3.25 and 1 at 3.28 Å)", "Ir1": "8 Sc at 2.79 Å and 6 Ir (2 at 3.22 and 4 at 3.25 Å)", "Ir2": "8 Sc at 2.82 Å, 2 Ir at 3.22 Å and 4 Ga at 3.25 Å", "Ir3": "8 Sc at 2.79 Å, 2 Ga at 3.22 Å and 4 Ir at 3.25 Å", "Ga": "8 Sc at 2.82 Å and 6 Ir (2 at 3.22 and 4 at 3.25 Å)"}, "lowest_mixture_of_other_formulas": [{"formula": "ScIr", "space_group": "Pm-3m", "share_of_atoms": 0.75, "formation_energy_eV_per_atom": -1.122, "structure_is_from": "the Materials Project"}, {"formula": "ScGa", "space_group": "Cmcm", "share_of_atoms": 0.25, "formation_energy_eV_per_atom": -0.683, "structure_is_from": "the Materials Project"}], "energy_above_that_mixture_meV_per_atom": 27}, "notes_on_the_results": {"notes": ["The relaxed crystal is itself among the listed phases, one from Alexandria.", "The magnetic order is undecided, since the lowest states are too close to rank with confidence. DFT often gives a metal weak moments that the real one lacks, so this one's may not be real.", "Its states at the Fermi level have no value with spin–orbit coupling, since the ground state and the further runs with it and without it don't all have the same net moment, which may or may not be the coupling's doing."]}, "run_times": {"relaxation_and_ground_state": ["The learned potential PET-MAD, first guess at the structure, which DFT may not use (8 atoms): 15 s on 4 vCPUs (Intel Xeon).", "Our DFT code, r²SCAN single point, 9 runs (8 atoms): from 8 s (256 k-points, light settings) to 25 s (640 k-points, spin-polarised) on 4 vCPUs (AMD EPYC), summing to 2.1 min.", "Our DFT code, r²SCAN single point, 2 runs (16 atoms, 128 k-points, spin-polarised, light settings): 18 to 19 s each on 16 vCPUs (AMD EPYC).", "Our DFT code, r²SCAN relaxation, 4 runs (8 atoms): from 11 s (640 k-points, 5 steps) to 26 s (256 k-points, spin-polarised, 7 steps) on 16 vCPUs (AMD EPYC), summing to 76 s.", "Our DFT code, r²SCAN single point with band energies (8 atoms, 640 k-points, bands at 157 k-points, spin-polarised): 19 s on 16 vCPUs (Intel Xeon).", "Our DFT code, r²SCAN single point with density of states (8 atoms, 245 k-points, 1,960-point k-mesh for the density of states, spin-polarised): 10 s on 16 vCPUs (AMD EPYC).", "Our DFT code, r²SCAN+SOC single point with density of states (8 atoms, 245 k-points, 1,960-point k-mesh for the density of states): 37 s on 16 vCPUs (AMD EPYC).", "Together these used 57 vCPU-minutes."]}}